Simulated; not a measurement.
{"formula": "V5CP2", "space_group": "Pbam", "property": "relaxed structure and formation energy", "method": {"name": "r²SCAN", "program": "dft", "known_error": "On compounds other than oxides and halides in our tests, it missed measured formation enthalpies by 0.06 eV per atom and volumes by 1.6% on average. Its competing phases and elements may have used any of our builds. Put on one zero, their energies agreed within 0.13 meV per atom in nine of ten, but about one magnetic run in fifty ended in another state."}, "notes": ["A learned potential took the relaxation's first steps, and DFT finished it. No distortion of lower symmetry was looked for, except any that an order of spins or orbitals brings, so the crystal may be unstable against one.", "The hull is built from a list of measured and predicted phases of these elements, in the same method. Most of those were relaxed by a learned potential and then loosely by DFT, which in a few left the potential's cell as it was.", "In our tests the cohesive energies of 22 transition metals missed by 0.4 eV per atom on average, and a compound carries its elements' errors in proportion.", "The states at the Fermi level are averaged over about 0.1 eV.", "A label such as V1 counts that element's sites, in the structure's order.", "The formation energy is relative to bcc V, graphite and black P (measured enthalpies usually start from red P or else from white P, which lies higher).", "Our list of phases has no other structure of this formula, so none was compared."], "values": {"formation_energy_eV_per_atom": -0.819, "energy_above_hull_meV_per_atom": 11, "cohesive_energy_eV_per_atom": 5.54, "band_gap_eV": 0.0, "states_at_fermi_level_per_eV_per_atom": 0.68, "unenhanced_sommerfeld_coefficient_mJ_per_K2_per_mol_of_atoms": 1.61, "density_g_per_cm3": 5.89, "volume_Å3_per_atom": 11.59, "magnetic_order": "none", "dimensions_of_bonding": 3, "is_polar": false, "nearest_neighbours_Å": {"V–C": 1.98, "V–P": 2.33}, "neighbours": {"V1": "4 P at 2.33 Å and 10 V (4 at 2.60 and 6 at 2.94 to 3.14 Å)", "V2": "1 C at 1.98 Å, 4 P at 2.41 Å and 10 V at 2.86 to 3.14 Å", "V3": "2 C at 2.08 Å (98° apart), 3 P (1 at 2.46, 1 at 2.65 and 1 at 2.73 Å) and 11 V at 2.60 to 3.14 Å", "C": "6 V (2 at 1.98 and 4 at 2.08 Å)", "P": "9 V at 2.33 to 2.73 Å"}, "lowest_mixture_of_other_formulas": [{"formula": "V18C2P9", "space_group": "Pmma", "share_of_atoms": 0.7, "formation_energy_eV_per_atom": -0.889, "structure_is_from": "the Materials Project"}, {"formula": "V6C5", "space_group": "P3_112", "share_of_atoms": 0.169, "formation_energy_eV_per_atom": -0.662, "structure_is_from": "the Materials Project"}, {"formula": "V3P", "space_group": "P4_2/n", "share_of_atoms": 0.132, "formation_energy_eV_per_atom": -0.735, "structure_is_from": "the Materials Project"}], "energy_above_that_mixture_meV_per_atom": 11}, "structure": {"cell": {"a": 6.436, "b": 9.165, "c": 3.143}, "sites": [["V", "2a", 0, 0, 0], ["V", "4g", 0.1346, 0.3062, 0], ["V", "4h", 0.1914, 0.5641, 0.5], ["C", "2c", 0, 0.5, 0], ["P", "4h", 0.083, 0.8216, 0.5]], "relaxed_in": "r²SCAN", "before_relaxation": {"source": "a calculated one from the Alexandria database", "space_group": "Pbam", "cell": {"a": 6.499, "b": 9.219, "c": 3.149}, "sites": [["V", "2a", 0, 0, 0], ["V", "4g", 0.136, 0.3067, 0], ["V", "4h", 0.1893, 0.5642, 0.5], ["C", "2c", 0, 0.5, 0], ["P", "4h", 0.0823, 0.8214, 0.5]]}}, "notes_on_the_results": {"notes": ["Through its 4 P, V1 shares edges with 10 V, and corners with 12 V (V–P–V 130 to 138°). Through its 1 C and 4 P, V2 shares edges with 12 V, and corners with 13 V (V–C/P–V 130 to 180°). Through its 2 C and 3 P, V3 shares edges with 10 V, and corners with 14 V (V–C/P–V 98 to 180°).", "The relaxed crystal is itself among the listed phases, one from Alexandria.", "No lower state came from starting with parallel or opposed spins."]}, "run_times": {"relaxation_and_ground_state": ["The learned potential PET-OMat, first guess at the structure, which DFT may not use (16 atoms): 7 s on 4 vCPUs (AMD EPYC).", "r²SCAN single point, 2 runs (16 atoms): 14 s (192 k-points, light settings) and 23 s (48 k-points, spin-polarised) on 4 vCPUs (AMD EPYC).", "r²SCAN single point, 15 runs: from 8 s (16 atoms, 192 k-points, spin-polarised, light settings) to 20 s (32 atoms, 96 k-points, spin-polarised, light settings) on 16 vCPUs (AMD EPYC), summing to 3.2 min.", "r²SCAN relaxation (16 atoms, 216 k-points, 6 steps): 13 s on 16 vCPUs (AMD EPYC).", "r²SCAN single point with band energies (16 atoms, 264 k-points, bands at 222 k-points): 13 s on 16 vCPUs (AMD EPYC).", "Together these used 61 vCPU-minutes."]}}